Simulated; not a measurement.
{"molecule": "HNiPr2", "what": "How diisopropylamine ionises, takes up an electron and breaks into ions, in the gas", "formula": "C6H15N", "smiles": "CC(C)NC(C)C", "about": "Each species is calculated as one molecule in vacuum, in its lowest form found. Molecules are chosen to fill series, and some have never been made.", "series": ["The ions of alkylamines, in the gas", "Ions by the loss of CH3 from alkylamines, in the gas", "Ions by the loss of H from alkylamines, in the gas"], "method": {"program": "PySCF 2.15.1, with density fitting. Our own code converges most of its orbitals, by direct minimisation, moves the atoms, and does some of its sums in a faster order.", "structures": "Relaxed in ωB97X-D3(BJ) and def2-TZVP (def2-SVP on C and H past 12 atoms), with core potentials beyond Kr, and with diffuse s and p functions for an anion. Differences of its forces gave the harmonic vibrations. Hirshfeld's charges and spins rest on spherical, spin-restricted Hartree–Fock atoms in their ground configurations, with fractional fillings.", "search": "A neutral's shapes, conformers and spins were searched with the learned potential OrbMol-v2, and then with DFT. Each ion was relaxed in its likely spins, first in def2-SVP, from the neutral's structure, from forms that the potential proposed and, with up to 8 atoms, from stretched and bent ones. NiPr2⁺ also started with a hydrogen moved on to the radical's N, O or S. An ion is given in the lowest form that any start reached, even if its bonds changed. Other isomers weren't searched for, and may lie lower.", "energies": "Differences of single points on those structures, with all electrons and scalar relativity (X2C), in x2c-TZVPPall with diffuse s, p and d functions (on H, x2c-TZVPall with a diffuse s). Each electronic state is the lowest found in ωB97X-D3(BJ), and the other methods start from it. Open shells are unrestricted, and so is a singlet where that was found to lower it. The main method is ωB97M-V, whose VV10 term is added after convergence, and B2GP-PLYP is a double hybrid. Each species has the spin that is lowest in ωB97M-V, unless all three other functionals put another lower. PBE0, and r²SCAN more so, tend to spread a hole or an extra electron too widely, which makes such ions too stable. An anion counts only if it holds its electron, in ωB97M-V and at its own structure, since the energy of one that doesn't depends on the basis.", "CCSD(T)": "On BHandHLYP's determinant of the same state, in x2c-QZVPPall with diffuse s to f functions (on H, x2c-TZVPPall with diffuse s and p). The empty orbitals are cut to the natural ones with fillings over about 10⁻⁴, and MP2 adds the rest. The valence is correlated, with the outer core of groups 1 to 12 and the filled d shell of groups 13 and 14. It isn't extrapolated to a complete basis.", "shared_terms": "Every method's value includes the same spin–orbit shift, from two-component X2C with Boettger's screening, in a split-valence basis, with 30% exact and 70% non-collinear Slater exchange, whose spin part is scaled where a transition metal's spin would otherwise change. In tests that scaling itself lowered a state by up to 0.14 eV (2% of an ionisation energy), and which states had it isn't recorded. The shift can also miss much of a degenerate level's lowering, which matters most in small radicals of heavy metals. Adiabatic values and thresholds are for 0 K, with the same unscaled zero-point energies. Vertical ones have none. An affinity is positive where the anion lies below the neutral.", "neutrals_whose_search_was_refined_in_PBE0-D3(BJ)_in_dft": ["HNiPr2", "CH3", "NHiPr", "iPr", "NiPr2"]}, "checks_against_measurements": ["On 58 measured vertical ionisation energies of main-group molecules (all closed-shell, and mostly halides, hydrides and organics), ωB97M-V is off by a mean of 0.14 eV (1.3%), which passes the limit of 3% that was set beforehand, as do its trends. Its mean signed error is -0.7%, and its largest is 0.64 eV. Its differences between related molecules are 8% off, and 123 of the 123 that are clearly not zero have the right sign. The other methods' mean errors are PBE0-D3(BJ) 2.6% on 58, r²SCAN-D4 3.9% on 58, B2GP-PLYP-D3(BJ) 1.5% on 58, CCSD(T) 0.8% on 57.", "On 34 measured adiabatic ionisation energies of main-group molecules (mostly small hydrides, halides and alkyls, and none of Ga, In, Sn or Zn), ωB97M-V is off by a mean of 0.16 eV (1.6%), which passes the limit of 3% that was set beforehand, as do its trends. Its mean signed error is -1.5%, and its largest is 0.49 eV. Its differences between related molecules are 6% off, and 62 of the 63 that are clearly not zero have the right sign. The other methods' mean errors are PBE0-D3(BJ) 2.0% on 52, r²SCAN-D4 2.6% on 52, B2GP-PLYP-D3(BJ) 1.4% on 52, CCSD(T) 0.7% on 52. Cases that ωB97M-V was probably fitted to don't count for it.", "On 16 measured thresholds of dissociative ionisation (of halomethanes, three hydrides and three carbonyls), ωB97M-V is off by a mean of 0.25 eV (2.1%), which passes the limit of 3% that was set beforehand, as do its trends. Its mean signed error is -2.1%, and its largest is 0.86 eV. Its differences between related molecules are 8% off, and 20 of the 21 that are clearly not zero have the right sign. The other methods' mean errors are PBE0-D3(BJ) 0.8% on 16, r²SCAN-D4 2.1% on 16, B2GP-PLYP-D3(BJ) 4.0% on 16, CCSD(T) 1.0% on 14.", "Vertical affinities and the other thresholds have no check of their own."], "check_of_the_search": "120 of these molecules, of up to 25 atoms, were drawn at random and calculated again from other starts, with twice the search. Of 63 main-group ones, 59 kept their ionisation energies and adiabatic affinity within 0.05 eV (about 0.5% of an ionisation energy), and in 1 a value changed by over 0.2 eV or only one search found the ion. Of 57 with a transition metal, 54 kept their ionisation energies and adiabatic affinity within 0.05 eV (about 0.5% of an ionisation energy), and in none a value changed by over 0.2 eV or only one search found the ion.", "check_in_a_second_code": "Psi4 1.11 repeated ωB97M-V's single points for 56 small molecules drawn at random, from its own first guess and with no search for the electronic state. Of 99 adiabatic ionisation energies and affinities, 88 agree within 0.02 eV (about 0.2% of an ionisation energy, or 1% of an affinity), and 9 differ by over 0.1 eV. In 8 of those Psi4's total energies are the higher, as they would be if it stopped in a higher state. The median difference is 0.3 meV. ", "ionisation": {"vertical_ionisation_energy": {"eV": {"ωB97M-V": 8.43, "PBE0-D3(BJ)": 8.23, "r²SCAN-D4": 8.15, "B2GP-PLYP-D3(BJ)": 8.41, "CCSD(T)": 8.51}, "agreement": "They agree on its sign, and span 0.36 eV (4% of ωB97M-V's).", "of_which_eV": {"spin–orbit": 0.0}}, "adiabatic_ionisation_energy": {"eV": {"ωB97M-V": 7.74, "PBE0-D3(BJ)": 7.54, "r²SCAN-D4": 7.45, "B2GP-PLYP-D3(BJ)": 7.7, "CCSD(T)": 7.82}, "agreement": "They agree on its sign, and span 0.37 eV (5% of ωB97M-V's).", "of_which_eV": {"zero-point": -0.04, "spin–orbit": 0.0}}, "the_ion's_relaxation_from_the_neutral's_structure_in_ωB97M-V_eV": -0.66, "the_orbital_that_is_emptied_in_ωB97M-V": {"percent_on": {"N 2p": 70, "C 2p": 12, "H 1s": 11, "N 2s": 4}, "rms_radius_Å": 1.5, "without_that_electron_it_is_a": "doublet"}}, "attachment": {"notes": ["At the neutral's structure, HNiPr2⁻ isn't bound in these calculations, so no vertical affinity is given.", "No form of HNiPr2⁻ was found that holds its electron and lies less than 1 eV above HNiPr2, in ωB97X-D3(BJ) and without zero-point energy."]}, "breaking": {"a_threshold_is": "The least energy that an electron has to bring, for two parts at rest in their lowest forms. An ion can appear later than that, since no barrier or rate of breaking is calculated, and attachment happens only at the molecule's resonances, which aren't calculated either. A negative threshold means that the step gives out energy. To break a bond into neutrals or an ion pair, an electron usually has to excite the molecule first, which can take several eV more than the energy given. Only the breaks that are listed were calculated, and another, such as one within a ligand or the loss of H2 or HX, may need less.", "breaks": [{"parts": [{"species": "CH3CHNHCH(CH3)2", "spins": {"CH3CHNHCH(CH3)2": "doublet", "CH3CHNHCH(CH3)2⁺": "singlet", "CH3CHNHCH(CH3)2⁻": "singlet"}, "in_ωB97M-V_eV": {"adiabatic ionisation energy": 5.1, "adiabatic electron affinity": -0.39}}, {"species": "CH3", "name": "methyl radical", "spins": {"CH3": "doublet", "CH3⁺": "singlet", "CH3⁻": "singlet"}, "in_ωB97M-V_eV": {"adiabatic ionisation energy": 9.74, "adiabatic electron affinity": 0.05}}], "thresholds": [{"bond dissociation energy at 0 K": "HNiPr2 → CH3CHNHCH(CH3)2 + CH3", "eV": {"ωB97M-V": 3.4, "PBE0-D3(BJ)": 3.25, "r²SCAN-D4": 3.01, "B2GP-PLYP-D3(BJ)": 3.3, "CCSD(T)": 3.44}, "agreement": "They agree on its sign, and span 0.43 eV (13% of ωB97M-V's).", "of_which_eV": {"zero-point": -0.34, "spin–orbit": 0.0}}, {"dissociative ionisation": "e⁻ + HNiPr2 → CH3CHNHCH(CH3)2⁺ + CH3 + 2 e⁻", "eV": {"ωB97M-V": 8.5, "PBE0-D3(BJ)": 8.44, "r²SCAN-D4": 8.26, "B2GP-PLYP-D3(BJ)": 8.37, "CCSD(T)": 8.55}, "agreement": "They agree on its sign, and span 0.29 eV (3% of ωB97M-V's).", "of_which_eV": {"zero-point": -0.25, "spin–orbit": 0.0}, "dissociation_energy_of_HNiPr2⁺_into_these_in_ωB97M-V_eV": 0.77}, {"dissociative ionisation": "e⁻ + HNiPr2 → CH3CHNHCH(CH3)2 + CH3⁺ + 2 e⁻", "eV": {"ωB97M-V": 13.14, "PBE0-D3(BJ)": 13.24, "r²SCAN-D4": 13.17, "B2GP-PLYP-D3(BJ)": 13.07, "CCSD(T)": 13.25}, "agreement": "They agree on its sign, and span 0.18 eV (1% of ωB97M-V's).", "of_which_eV": {"zero-point": -0.3, "spin–orbit": 0.0}, "dissociation_energy_of_HNiPr2⁺_into_these_in_ωB97M-V_eV": 5.4}, {"dissociative attachment": "e⁻ + HNiPr2 → CH3CHNHCH(CH3)2⁻ + CH3", "eV": {"ωB97M-V": 3.79, "PBE0-D3(BJ)": 3.78, "r²SCAN-D4": 3.52, "B2GP-PLYP-D3(BJ)": 3.76, "CCSD(T)": 3.76}, "agreement": "They agree on its sign, and span 0.27 eV (7% of ωB97M-V's).", "of_which_eV": {"zero-point": -0.44, "spin–orbit": 0.0}}, {"dissociative attachment": "e⁻ + HNiPr2 → CH3CHNHCH(CH3)2 + CH3⁻", "eV": {"ωB97M-V": 3.35, "PBE0-D3(BJ)": 3.32, "r²SCAN-D4": 3.14, "B2GP-PLYP-D3(BJ)": 3.35, "CCSD(T)": 3.39}, "agreement": "They agree on its sign, and span 0.25 eV (7% of ωB97M-V's).", "of_which_eV": {"zero-point": -0.37, "spin–orbit": 0.0}}, {"ion pair": "e⁻ + HNiPr2 → CH3CHNHCH(CH3)2⁺ + CH3⁻ + e⁻", "eV": {"ωB97M-V": 8.45, "PBE0-D3(BJ)": 8.51, "r²SCAN-D4": 8.39, "B2GP-PLYP-D3(BJ)": 8.42, "CCSD(T)": 8.5}, "agreement": "They agree on its sign, and span 0.12 eV (1% of ωB97M-V's).", "of_which_eV": {"zero-point": -0.28, "spin–orbit": 0.0}}]}, {"parts": [{"species": "NHiPr", "name": "isopropylaminyl radical", "spins": {"NHiPr": "doublet", "NHiPr⁺": "singlet", "NHiPr⁻": "singlet"}, "in_ωB97M-V_eV": {"adiabatic ionisation energy, to NHiPr⁺ (rearranged)": 4.77, "adiabatic electron affinity": 0.69}, "notes": ["NHiPr⁺ has 1 stretched or broken C–H bond (2.01 Å) and 1 new N–H contact at a bonding distance (1.01 Å).", "In the search's def2-SVP, the lowest form with the neutral's bonds is a triplet 4.7 eV higher, which may not be a minimum."]}, {"species": "iPr", "name": "isopropyl radical", "spins": {"iPr": "doublet", "iPr⁺": "singlet", "iPr⁻": "singlet"}, "in_ωB97M-V_eV": {"adiabatic ionisation energy": 7.24, "adiabatic electron affinity": -0.29}}], "thresholds": [{"bond dissociation energy at 0 K": "HNiPr2 → NHiPr + iPr", "eV": {"ωB97M-V": 3.41, "PBE0-D3(BJ)": 3.23, "r²SCAN-D4": 3.0, "B2GP-PLYP-D3(BJ)": 3.33, "CCSD(T)": 3.47}, "agreement": "They agree on its sign, and span 0.47 eV (14% of ωB97M-V's).", "of_which_eV": {"zero-point": -0.31, "spin–orbit": 0.0}}, {"dissociative ionisation": "e⁻ + HNiPr2 → NHiPr⁺ (rearranged) + iPr + 2 e⁻", "eV": {"ωB97M-V": 8.18, "PBE0-D3(BJ)": 8.07, "r²SCAN-D4": 7.91, "B2GP-PLYP-D3(BJ)": 8.12, "CCSD(T)": 8.35}, "agreement": "They agree on its sign, and span 0.44 eV (5% of ωB97M-V's).", "of_which_eV": {"zero-point": -0.2, "spin–orbit": 0.0}, "dissociation_energy_of_HNiPr2⁺_into_these_in_ωB97M-V_eV": 0.44}, {"dissociative ionisation": "e⁻ + HNiPr2 → NHiPr + iPr⁺ + 2 e⁻", "eV": {"ωB97M-V": 10.65, "PBE0-D3(BJ)": 10.61, "r²SCAN-D4": 10.42, "B2GP-PLYP-D3(BJ)": 10.66, "CCSD(T)": 10.88}, "agreement": "They agree on its sign, and span 0.46 eV (4% of ωB97M-V's).", "of_which_eV": {"zero-point": -0.3, "spin–orbit": 0.0}, "dissociation_energy_of_HNiPr2⁺_into_these_in_ωB97M-V_eV": 2.91}, {"dissociative attachment": "e⁻ + HNiPr2 → NHiPr⁻ + iPr", "eV": {"ωB97M-V": 2.72, "PBE0-D3(BJ)": 2.65, "r²SCAN-D4": 2.39, "B2GP-PLYP-D3(BJ)": 2.64, "CCSD(T)": 2.7}, "agreement": "They agree on its sign, and span 0.33 eV (12% of ωB97M-V's).", "of_which_eV": {"zero-point": -0.37, "spin–orbit": 0.0}}, {"dissociative attachment": "e⁻ + HNiPr2 → NHiPr + iPr⁻", "eV": {"ωB97M-V": 3.7, "PBE0-D3(BJ)": 3.64, "r²SCAN-D4": 3.42, "B2GP-PLYP-D3(BJ)": 3.67, "CCSD(T)": 3.69}, "agreement": "They agree on its sign, and span 0.28 eV (8% of ωB97M-V's).", "of_which_eV": {"zero-point": -0.36, "spin–orbit": 0.0}}, {"ion pair": "e⁻ + HNiPr2 → NHiPr⁺ (rearranged) + iPr⁻ + e⁻", "eV": {"ωB97M-V": 8.47, "PBE0-D3(BJ)": 8.48, "r²SCAN-D4": 8.33, "B2GP-PLYP-D3(BJ)": 8.47, "CCSD(T)": 8.58}, "agreement": "They agree on its sign, and span 0.25 eV (3% of ωB97M-V's).", "of_which_eV": {"zero-point": -0.25, "spin–orbit": 0.0}}]}, {"parts": [{"species": "NiPr2", "name": "diisopropylaminyl radical", "spins": {"NiPr2": "doublet", "NiPr2⁺": "singlet", "NiPr2⁻": "singlet"}, "in_ωB97M-V_eV": {"adiabatic ionisation energy, to NiPr2⁺ (rearranged)": 4.59, "adiabatic electron affinity": 0.74}, "notes": ["NiPr2⁺ has 1 stretched or broken C–H bond (1.97 Å) and 1 new N–H contact at a bonding distance (1.02 Å).", "In the search's def2-SVP, the lowest form with the neutral's bonds is a triplet 3.8 eV higher, which may not be a minimum."]}, {"species": "H", "name": "hydrogen atom", "spins": {"H": "doublet", "H⁺": "singlet", "H⁻": "singlet"}, "in_ωB97M-V_eV": {"adiabatic ionisation energy": 13.45, "adiabatic electron affinity": 0.76}}], "thresholds": [{"bond dissociation energy at 0 K": "HNiPr2 → NiPr2 + H", "eV": {"ωB97M-V": 3.97, "PBE0-D3(BJ)": 3.81, "r²SCAN-D4": 3.72, "B2GP-PLYP-D3(BJ)": 3.89, "CCSD(T)": 3.98}, "agreement": "They agree on its sign, and span 0.26 eV (7% of ωB97M-V's).", "of_which_eV": {"zero-point": -0.38, "spin–orbit": 0.0}}, {"dissociative ionisation": "e⁻ + HNiPr2 → NiPr2⁺ (rearranged) + H + 2 e⁻", "eV": {"ωB97M-V": 8.56, "PBE0-D3(BJ)": 8.46, "r²SCAN-D4": 8.47, "B2GP-PLYP-D3(BJ)": 8.48, "CCSD(T)": 8.66}, "agreement": "They agree on its sign, and span 0.20 eV (2% of ωB97M-V's).", "of_which_eV": {"zero-point": -0.29, "spin–orbit": 0.0}, "dissociation_energy_of_HNiPr2⁺_into_these_in_ωB97M-V_eV": 0.82}, {"dissociative ionisation": "e⁻ + HNiPr2 → NiPr2 + H⁺ + 2 e⁻", "eV": {"ωB97M-V": 17.42, "PBE0-D3(BJ)": 17.45, "r²SCAN-D4": 17.33, "B2GP-PLYP-D3(BJ)": 17.47, "CCSD(T)": 17.58}, "agreement": "They agree on its sign, and span 0.25 eV (1% of ωB97M-V's).", "of_which_eV": {"zero-point": -0.38, "spin–orbit": 0.0}, "dissociation_energy_of_HNiPr2⁺_into_these_in_ωB97M-V_eV": 9.68}, {"dissociative attachment": "e⁻ + HNiPr2 → NiPr2⁻ + H", "eV": {"ωB97M-V": 3.23, "PBE0-D3(BJ)": 3.18, "r²SCAN-D4": 3.07, "B2GP-PLYP-D3(BJ)": 3.16, "CCSD(T)": 3.16}, "agreement": "They agree on its sign, and span 0.16 eV (5% of ωB97M-V's).", "of_which_eV": {"zero-point": -0.48, "spin–orbit": 0.0}}, {"dissociative attachment": "e⁻ + HNiPr2 → NiPr2 + H⁻", "eV": {"ωB97M-V": 3.2, "PBE0-D3(BJ)": 3.23, "r²SCAN-D4": 3.05, "B2GP-PLYP-D3(BJ)": 3.39, "CCSD(T)": 3.26}, "agreement": "They agree on its sign, and span 0.34 eV (11% of ωB97M-V's).", "of_which_eV": {"zero-point": -0.38, "spin–orbit": 0.0}}, {"ion pair": "e⁻ + HNiPr2 → NiPr2⁺ (rearranged) + H⁻ + e⁻", "eV": {"ωB97M-V": 7.8, "PBE0-D3(BJ)": 7.87, "r²SCAN-D4": 7.79, "B2GP-PLYP-D3(BJ)": 7.97, "CCSD(T)": 7.94}, "agreement": "They agree on its sign, and span 0.18 eV (2% of ωB97M-V's).", "of_which_eV": {"zero-point": -0.29, "spin–orbit": 0.0}}]}, {"parts": [{"species": "(CH3)2CHNHC(CH3)2", "spins": {"(CH3)2CHNHC(CH3)2": "doublet", "(CH3)2CHNHC(CH3)2⁺": "singlet", "(CH3)2CHNHC(CH3)2⁻": "singlet"}, "in_ωB97M-V_eV": {"adiabatic ionisation energy": 4.79, "adiabatic electron affinity": -0.17}}, {"species": "H", "name": "hydrogen atom", "spins": {"H": "doublet", "H⁺": "singlet", "H⁻": "singlet"}, "in_ωB97M-V_eV": {"adiabatic ionisation energy": 13.45, "adiabatic electron affinity": 0.76}}], "thresholds": [{"bond dissociation energy at 0 K": "HNiPr2 → (CH3)2CHNHC(CH3)2 + H", "eV": {"ωB97M-V": 3.77, "PBE0-D3(BJ)": 3.57, "r²SCAN-D4": 3.53, "B2GP-PLYP-D3(BJ)": 3.7, "CCSD(T)": 3.83}, "agreement": "They agree on its sign, and span 0.30 eV (8% of ωB97M-V's).", "of_which_eV": {"zero-point": -0.38, "spin–orbit": 0.0}}, {"dissociative ionisation": "e⁻ + HNiPr2 → (CH3)2CHNHC(CH3)2⁺ + H + 2 e⁻", "eV": {"ωB97M-V": 8.56, "PBE0-D3(BJ)": 8.46, "r²SCAN-D4": 8.47, "B2GP-PLYP-D3(BJ)": 8.48, "CCSD(T)": 8.66}, "agreement": "They agree on its sign, and span 0.20 eV (2% of ωB97M-V's).", "of_which_eV": {"zero-point": -0.29, "spin–orbit": 0.0}, "dissociation_energy_of_HNiPr2⁺_into_these_in_ωB97M-V_eV": 0.82}, {"dissociative ionisation": "e⁻ + HNiPr2 → (CH3)2CHNHC(CH3)2 + H⁺ + 2 e⁻", "eV": {"ωB97M-V": 17.22, "PBE0-D3(BJ)": 17.21, "r²SCAN-D4": 17.14, "B2GP-PLYP-D3(BJ)": 17.27, "CCSD(T)": 17.43}, "agreement": "They agree on its sign, and span 0.29 eV (2% of ωB97M-V's).", "of_which_eV": {"zero-point": -0.38, "spin–orbit": 0.0}, "dissociation_energy_of_HNiPr2⁺_into_these_in_ωB97M-V_eV": 9.48}, {"dissociative attachment": "e⁻ + HNiPr2 → (CH3)2CHNHC(CH3)2⁻ + H", "eV": {"ωB97M-V": 3.94, "PBE0-D3(BJ)": 3.86, "r²SCAN-D4": 3.77, "B2GP-PLYP-D3(BJ)": 3.89, "CCSD(T)": 3.89}, "agreement": "They agree on its sign, and span 0.17 eV (4% of ωB97M-V's).", "of_which_eV": {"zero-point": -0.49, "spin–orbit": 0.0}}, {"dissociative attachment": "e⁻ + HNiPr2 → (CH3)2CHNHC(CH3)2 + H⁻", "eV": {"ωB97M-V": 3.01, "PBE0-D3(BJ)": 2.99, "r²SCAN-D4": 2.85, "B2GP-PLYP-D3(BJ)": 3.19, "CCSD(T)": 3.11}, "agreement": "They agree on its sign, and span 0.34 eV (11% of ωB97M-V's).", "of_which_eV": {"zero-point": -0.38, "spin–orbit": 0.0}}, {"ion pair": "e⁻ + HNiPr2 → (CH3)2CHNHC(CH3)2⁺ + H⁻ + e⁻", "eV": {"ωB97M-V": 7.8, "PBE0-D3(BJ)": 7.87, "r²SCAN-D4": 7.79, "B2GP-PLYP-D3(BJ)": 7.97, "CCSD(T)": 7.94}, "agreement": "They agree on its sign, and span 0.18 eV (2% of ωB97M-V's).", "of_which_eV": {"zero-point": -0.29, "spin–orbit": 0.0}}]}, {"parts": [{"species": "(CH3)2CHNHCH(CH2)CH3", "spins": {"(CH3)2CHNHCH(CH2)CH3": "doublet", "(CH3)2CHNHCH(CH2)CH3⁺": "singlet", "(CH3)2CHNHCH(CH2)CH3⁻": "singlet"}, "in_ωB97M-V_eV": {"adiabatic ionisation energy, to (CH3)2CHNHCH(CH2)CH3⁺ (rearranged)": 4.25, "adiabatic electron affinity": 0.37}, "notes": ["(CH3)2CHNHCH(CH2)CH3⁺ has 1 stretched or broken C–H bond (2.12 Å) and 1 new C–H contact at a bonding distance (1.10 Å).", "In the search's def2-SVP, the lowest form with the neutral's bonds is a triplet 3.7 eV higher, which may not be a minimum."]}, {"species": "H", "name": "hydrogen atom", "spins": {"H": "doublet", "H⁺": "singlet", "H⁻": "singlet"}, "in_ωB97M-V_eV": {"adiabatic ionisation energy": 13.45, "adiabatic electron affinity": 0.76}}], "thresholds": [{"bond dissociation energy at 0 K": "HNiPr2 → (CH3)2CHNHCH(CH2)CH3 + H", "eV": {"ωB97M-V": 4.31, "PBE0-D3(BJ)": 4.15, "r²SCAN-D4": 4.08, "B2GP-PLYP-D3(BJ)": 4.22, "CCSD(T)": 4.31}, "agreement": "They agree on its sign, and span 0.23 eV (5% of ωB97M-V's).", "of_which_eV": {"zero-point": -0.41, "spin–orbit": 0.0}}, {"dissociative ionisation": "e⁻ + HNiPr2 → (CH3)2CHNHCH(CH2)CH3⁺ (rearranged) + H + 2 e⁻", "eV": {"ωB97M-V": 8.56, "PBE0-D3(BJ)": 8.46, "r²SCAN-D4": 8.47, "B2GP-PLYP-D3(BJ)": 8.48, "CCSD(T)": 8.66}, "agreement": "They agree on its sign, and span 0.20 eV (2% of ωB97M-V's).", "of_which_eV": {"zero-point": -0.29, "spin–orbit": 0.0}, "dissociation_energy_of_HNiPr2⁺_into_these_in_ωB97M-V_eV": 0.82}, {"dissociative ionisation": "e⁻ + HNiPr2 → (CH3)2CHNHCH(CH2)CH3 + H⁺ + 2 e⁻", "eV": {"ωB97M-V": 17.76, "PBE0-D3(BJ)": 17.79, "r²SCAN-D4": 17.69, "B2GP-PLYP-D3(BJ)": 17.8, "CCSD(T)": 17.92}, "agreement": "They agree on its sign, and span 0.23 eV (1% of ωB97M-V's).", "of_which_eV": {"zero-point": -0.41, "spin–orbit": 0.0}, "dissociation_energy_of_HNiPr2⁺_into_these_in_ωB97M-V_eV": 10.03}, {"dissociative attachment": "e⁻ + HNiPr2 → (CH3)2CHNHCH(CH2)CH3⁻ + H", "eV": {"ωB97M-V": 3.94, "PBE0-D3(BJ)": 3.95, "r²SCAN-D4": 3.88, "B2GP-PLYP-D3(BJ)": 3.95, "CCSD(T)": 3.9}, "agreement": "They agree on its sign, and span 0.07 eV (2% of ωB97M-V's).", "of_which_eV": {"zero-point": -0.45, "spin–orbit": 0.0}}, {"dissociative attachment": "e⁻ + HNiPr2 → (CH3)2CHNHCH(CH2)CH3 + H⁻", "eV": {"ωB97M-V": 3.55, "PBE0-D3(BJ)": 3.57, "r²SCAN-D4": 3.41, "B2GP-PLYP-D3(BJ)": 3.71, "CCSD(T)": 3.59}, "agreement": "They agree on its sign, and span 0.30 eV (8% of ωB97M-V's).", "of_which_eV": {"zero-point": -0.41, "spin–orbit": 0.0}}, {"ion pair": "e⁻ + HNiPr2 → (CH3)2CHNHCH(CH2)CH3⁺ (rearranged) + H⁻ + e⁻", "eV": {"ωB97M-V": 7.8, "PBE0-D3(BJ)": 7.87, "r²SCAN-D4": 7.79, "B2GP-PLYP-D3(BJ)": 7.97, "CCSD(T)": 7.94}, "agreement": "They agree on its sign, and span 0.18 eV (2% of ωB97M-V's).", "of_which_eV": {"zero-point": -0.29, "spin–orbit": 0.0}}]}], "notes": ["In ωB97M-V the lowest dissociative ionisation here is e⁻ + HNiPr2 → NHiPr⁺ (rearranged) + iPr + 2 e⁻, at 8.18 eV. It's the lowest in the other methods too.", "Of the thresholds given, the lowest whose ion keeps its own bonds is e⁻ + HNiPr2 → CH3CHNHCH(CH3)2⁺ + CH3 + 2 e⁻, at 8.50 eV.", "In ωB97M-V the lowest dissociative attachment here is e⁻ + HNiPr2 → NHiPr⁻ + iPr, at 2.72 eV. It's the lowest in the other methods too."]}, "structures": [{"species": "HNiPr2", "spin": "singlet", "in_ωB97X-D3(BJ)": {"parts": [{"part": "CH3", "count": 1, "distances_Å": {"C–H": [1.101, 1.102, 1.103]}, "Hirshfeld_charge_e": 0.01}, {"part": "CH", "count": 1, "distances_Å": {"C–C": 1.527, "C–H": 1.111}, "Hirshfeld_charge_e": 0.03}, {"part": "CH3", "count": 3, "distances_Å": {"C–C": 1.528, "C–H": [1.101, 1.101, 1.102]}, "Hirshfeld_charge_e": 0.01}, {"part": "NH", "count": 1, "distances_Å": {"C–N": [1.465, 1.465], "N–H": 1.015}, "Hirshfeld_charge_e": -0.09}, {"part": "CH", "count": 1, "distances_Å": {"C–H": 1.103}, "Hirshfeld_charge_e": 0.04}], "zero_point_energy_eV": 5.629, "atoms_Å": "C 0.000 0.000 0.000; C -0.934 1.124 -0.443; C -0.221 2.086 -1.391; N -2.096 0.519 -1.098; C -3.182 1.406 -1.524; C -4.274 0.546 -2.160; C -3.755 2.291 -0.410; H -0.514 -0.697 0.682; H 0.348 -0.574 -0.874; H 0.877 0.402 0.530; H -1.226 1.695 0.464; H 0.044 1.568 -2.327; H -0.847 2.956 -1.646; H 0.702 2.468 -0.927; H -2.480 -0.200 -0.493; H -2.773 2.062 -2.311; H -5.086 1.170 -2.564; H -3.858 -0.066 -2.974; H -4.716 -0.134 -1.412; H -2.995 2.966 0.012; H -4.152 1.671 0.411; H -4.579 2.917 -0.791"}}, {"species": "HNiPr2⁺", "spin": "doublet", "⟨S²⟩_in_ωB97M-V": 0.75, "starts_relaxed": {"by the learned potential": 52, "by DFT": 3}, "in_ωB97X-D3(BJ)": {"parts": [{"part": "CH3", "count": 1, "distances_Å": {"C–H": [1.099, 1.1, 1.102]}, "Hirshfeld_charge_e": 0.11, "Hirshfeld_spin": 0.02}, {"part": "CH", "count": 1, "distances_Å": {"C–C": 1.526, "C–H": 1.102}, "Hirshfeld_charge_e": 0.12, "Hirshfeld_spin": 0.06}, {"part": "CH3", "count": 2, "distances_Å": {"C–C": 1.547, "C–H": [1.099, 1.1, 1.1]}, "Hirshfeld_charge_e": 0.13, "Hirshfeld_spin": 0.08}, {"part": "NH", "count": 1, "distances_Å": {"C–N": [1.446, 1.446], "N–H": 1.022}, "Hirshfeld_charge_e": 0.29, "Hirshfeld_spin": 0.69}, {"part": "CH", "count": 1, "distances_Å": {"C–H": 1.102}, "Hirshfeld_charge_e": 0.12, "Hirshfeld_spin": 0.06}, {"part": "CH3", "count": 1, "distances_Å": {"C–C": 1.527, "C–H": [1.099, 1.1, 1.102]}, "Hirshfeld_charge_e": 0.11, "Hirshfeld_spin": 0.02}], "zero_point_energy_eV": 5.593, "atoms_Å": "C 0.000 0.000 0.000; C -0.997 0.684 -0.931; C -0.376 1.082 -2.292; N -2.109 -0.197 -1.208; C -3.479 0.229 -1.391; C -4.154 -0.617 -2.468; C -4.181 0.125 -0.016; H -0.464 -0.269 0.960; H 0.421 -0.906 -0.465; H 0.832 0.688 0.204; H -1.430 1.585 -0.467; H 0.047 0.204 -2.802; H -1.114 1.565 -2.948; H 0.437 1.796 -2.094; H -1.913 -1.197 -1.281; H -3.432 1.291 -1.684; H -5.190 -0.273 -2.597; H -3.639 -0.524 -3.435; H -4.187 -1.679 -2.176; H -3.674 0.736 0.744; H -4.225 -0.920 0.325; H -5.209 0.497 -0.135"}}], "run_times": ["ωB97X-D3(BJ) relaxations of a neutral species, with its vibrations, and its single points in four functionals and with spin–orbit coupling, and its ions at that structure, its Hartree–Fock orbitals and its dipole in small fields, in PySCF, 5 runs (18 to 22 atoms): 475 to 1,342 s each on 8 vCPUs (AMD EPYC).", "CCSD(T) in a quadruple-zeta basis, in PySCF, 24 runs (18 to 22 atoms): 204 to 5,225 s each on 16 vCPUs (AMD EPYC, Intel Xeon).", "search over the ions' shapes, conformers and spins, with the learned potential OrbMol-v2, 8 runs (4 to 22 atoms): 24 to 388 s each on 4 vCPUs (AMD EPYC).", "ωB97X-D3(BJ) relaxations of a cation, with its vibrations, and its single points in four functionals and with spin–orbit coupling, in PySCF, 5 runs (18 to 22 atoms): 310 to 975 s each on 8 vCPUs (AMD EPYC, Intel Xeon).", "ωB97X-D3(BJ) relaxations of an anion, in PySCF (22 atoms): 121 s on 8 vCPUs (AMD EPYC).", "search over shapes, conformers and spins, with the learned potential OrbMol-v2, 3 runs (18 to 21 atoms): 44 to 83 s each on 4 vCPUs (AMD EPYC).", "ωB97X-D3(BJ) relaxations of an anion, with its vibrations, and its single points in four functionals and with spin–orbit coupling, in PySCF, 4 runs (18 to 21 atoms): 511 to 714 s each on 8 vCPUs (AMD EPYC).", "ωB97X-D3(BJ) relaxations of a neutral species, with its vibrations, and its single points in four functionals and with spin–orbit coupling, and its ions at that structure, its Hartree–Fock orbitals and its dipole in small fields, in PySCF, 4 runs (1 to 12 atoms): 6 to 865 s each on 4 vCPUs (AMD EPYC).", "CCSD(T) in a quadruple-zeta basis, in PySCF, 9 runs (1 to 10 atoms): 4 to 134 s each on 4 vCPUs (AMD EPYC).", "ωB97X-D3(BJ) relaxations of a cation, with its vibrations, and its single points in four functionals and with spin–orbit coupling, in PySCF, 4 runs (1 to 12 atoms): 4 to 314 s each on 4 vCPUs (AMD EPYC).", "ωB97X-D3(BJ) relaxations of an anion, with its vibrations, and its single points in four functionals and with spin–orbit coupling, in PySCF, 4 runs (1 to 12 atoms): 4 to 694 s each on 4 vCPUs (AMD EPYC).", "CCSD(T) in a quadruple-zeta basis, in PySCF, 3 runs (12 atoms): 43 to 433 s each on 8 vCPUs (AMD EPYC, Intel Xeon)."]}